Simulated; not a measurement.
{"formula": "SnO2", "space_group": "Pbcn", "property": "core-level binding energy in X-ray photoemission", "of": {"line": "O 1s"}, "method": {"name": "HSE06 without the valence electrons' spin–orbit coupling, with a core electron taken out of one atom in a supercell of 48 atoms, and the valence electrons relaxed (ΔSCF)", "program": "dft", "known_error": "In our tests without moments, this calculation in HSE06 missed 25 measured lines of B to Ti by 0.45 eV on average, mostly on the low side."}, "notes": ["The hole leaves the supercell charged. The DFT code adds 0.60 eV for its periodic images, with the electrons' permittivity of 4.1 to 4.3 that it gives in r²SCAN.", "Counted from the valence band's top, an energy tells as much of that top as of the atom's charge, and a spectrum that is counted from the Fermi level would lie higher.", "The energies are the calculation's own, with no measured line to set their scale. In the supercell, the DFT code's search for a lower state of the electrons was off. Satellites, vibrations and surfaces are left out.", "The remaining notes are on the crystal's structure and ground state.", "The gap of an oxide of Zn, Cd, In or tetravalent Sn in r²SCAN is often half the real one."], "values": {"binding_energy_from_the_valence_band_top_eV": 526.55, "counted_from": "the valence band's top"}, "structure": {"cell": {"a": 4.731, "b": 5.745, "c": 5.239}, "sites": [["Sn", "4c", 0, 0.1651, 0.25], ["O", "8d", 0.2298, 0.1077, 0.5789]], "relaxed_in": "r²SCAN", "starting_structure": "a calculated one from the Open Quantum Materials Database"}, "ground_state": {"method": "r²SCAN", "program": "dft", "energy_above_hull_meV_per_atom": 17, "magnetic_order": "none"}, "notes_on_the_results": {"notes": ["The same calculation in plain r²SCAN gives 528.07 eV. Part of that difference is the core's own, and alike in all of the element's crystals.", "The remaining notes are on the crystal's structure and ground state.", "The crystal lies 17 meV per atom above another structure of this formula, one from the Materials Project in space group P4_2/mnm."]}, "run_times": {"this_property": ["HSE06 single point (12 atoms, 32 k-points): 12 s on 16 vCPUs (AMD EPYC).", "r²SCAN DFPT permittivity and Born charges with their ground state (12 atoms, 128 k-points, further k-points of its own for the field's response): 28 s on 16 vCPUs (AMD EPYC).", "pydefect, image-charge correction: 2 s on 4 vCPUs (AMD EPYC).", "HSE06 ΔSCF core-level binding energy from a ground state and a spin-polarised core-hole run (48 atoms, 2×2×2 k-mesh): 23 min on 16 vCPUs (AMD EPYC).", "r²SCAN single point (12 atoms, 32 k-points): 6 s on 4 vCPUs (AMD EPYC).", "r²SCAN ΔSCF core-level binding energy from a ground state and a spin-polarised core-hole run (48 atoms, 2×2×2 k-mesh): 49 s on 16 vCPUs (AMD EPYC).", "Together these used 6.6 vCPU-hours."]}}